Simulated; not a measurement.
{"formula": "Ca2LaGaO", "space_group": "P4/mmm", "property": "optical response and colour of a metal", "method": {"name": "r²SCAN", "program": "dft", "known_error": "In our tests on 21 metals, its reflectance near 633 nm missed the measured one by 4 percentage points in the median, but by 19 to 28 in copper, TiN and AuAl₂, and in an earlier test by 38 in VN."}, "notes": ["The spectrum is that of independent particles, without local fields or spin–orbit coupling. The free electrons' damping isn't calculated, but taken as 0.1 eV. The transitions between bands are smeared by 0.1 eV, and their lifetimes, which would smooth peaks and dips, are left out.", "A reflectance is a flat surface's at normal incidence, and the colour is that of its mirror reflection in daylight. They and ε are means over polarisations. The film is free-standing and has that mean ε, and the sunlight is AM1.5G. The sphere is far smaller than the wavelength, and a value for a range is a mean over photon energy.", "r²SCAN misplaces the f levels of La, so the transitions from or to them are unreliable."], "caution": "Some of these results are doubtful; see the notes after them.", "values": {"unscreened_plasma_energy_of_free_electrons_eV": null, "polarisation_of_plasmon_and_onset": "none, as they are those of the mean ε", "lowest_plasmon_eV": null, "interband_onset_eV": null, "reflectance_percent": {"450 nm": 45, "550 nm": 45, "633 nm": 45, "650 nm": 45}, "permittivity_at_633_nm": {"ε1": 3.5, "ε2": 15}, "interband_ε2": {"0.5 eV": 22, "0.75 eV": 20, "1 eV": 16, "1.25 eV": 15, "1.5 eV": 18, "2 eV": 15, "3 eV": 8.8, "5 eV": 6.7}, "colour_CIELAB": {"L*": 73, "a*": 0, "b*": 0, "C*": 1}, "sunlight_absorbed_by_an_opaque_piece_percent": 55, "daylight_through_a_10_nm_film_percent": 32, "width_of_hyperbolic_range_eV": 0.0, "absorption_of_a_small_sphere_in_water_um2_per_um3": {"400 to 700 nm": 20, "700 to 1350 nm": 5.6}, "mean_interband_ε2_from_800_to_2500_nm": 18}, "structure": {"cell": {"a": 4.774, "c": 5.04}, "sites": [["Ca", "2e", 0, 0.5, 0.5], ["La", "1a", 0, 0, 0], ["Ga", "1c", 0.5, 0.5, 0], ["O", "1b", 0, 0, 0.5]], "relaxed_in": "r²SCAN", "starting_structure": "a calculated one from the Alexandria database"}, "ground_state": {"method": "r²SCAN", "program": "dft", "energy_above_hull_meV_per_atom": 57, "magnetic_order": "none"}, "notes_on_the_results": {"notes": ["In this method it is a semimetal, whose few free carriers depend on how the Fermi level is smeared. Their plasma energy comes out about 1.2 eV (1.3 across c and 0.8 along c), which is too rough to count as a value, and the plasmon gets none either.", "Up to 8 eV, the mean ε₂ of the transitions between bands has a local peak of 8.6 at 4.8 eV. It is already over 1 at 0.3 eV, the lowest energy that is looked at, so no onset is given.", "At 633 nm, depending on the polarisation, it reflects 47% across c and 41% along c, a contrast of 6 points.", "Between 0.5 and 5 eV, a small sphere of it in water absorbs with its most prominent peak at 4.32 eV, where its cross-section for each volume is 55 μm² per μm³ and ε is 0.10 + 5.3i for the polarisation that absorbs most. By 5 eV that cross-section has risen further, to 73. The sphere's plasmon needs ε₁ near −3.5 and a small ε₂.", "From 3.53 eV to 4.00 eV, ε₁ is negative for one polarisation and positive for another, and that is the widest of several such stretches. But to count as hyperbolic it has to be larger in size than ε₂ in both, and no such range is 0.05 eV wide. Within that stretch it comes nearest at 3.84 eV, where ε is −1.2 + 6.2i across c and 1.8 + 4.2i along c.", "The remaining notes are on the crystal's structure and ground state.", "The ground state's bands, in r²SCAN, touch or overlap only slightly, and that functional can close a real gap."]}, "run_times": {"this_property": ["r²SCAN single point with independent-particle optics (5 atoms, 500 k-points, 81 bands, k·p interpolation between the k-points): 42 s on 4 vCPUs (Intel Xeon)."]}}